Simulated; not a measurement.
{"formula": "TbHS", "space_group": "P-6m2", "property": "orbital make-up of the electronic states", "method": {"name": "r²SCAN, with Löwdin's projections of the states", "program": "our DFT code", "known_error": "In our tests on 61 crystals, our DFT code and VASP agreed within 0.05 eV on a centre and 1 point on a share nine times in ten, but another choice of orbitals often changes a share by 10 to 60% of itself, and typically moves a centre by 0.1 eV, or by 0.3 for an early metal's d and 0.7 for a metal's p."}, "notes": ["Our DFT code projects the states on free atoms' orbitals, made orthogonal by Löwdin's method, and our own script averages over energy, so counts and shares are approximate.", "A shell's centre is the mean energy of the middle 80% of its filled states, over all its element's atoms, and its marks are the means around their 10% and 90% points. Its count includes its share of the bonds, so a formally empty shell has one too.", "Energies are from the valence-band top, and states are counted down to −12 eV, or −17 for Tb 5d and S 3p. A shell may have gaps between its marks, so its centre is a mean and needn't be a level. Weight in a distant band can pull a mark far out, and the centre too.", "The shares of the highest filled and the lowest empty state are means over any states that are degenerate with them. Those within 0.3 eV can differ, since a flatter band nearby can outweigh that state.", "The rest of the states lies in shells that aren't named, such as most elements' outer s, or in no orbital, as between the atoms. Most metals' empty p shells aren't projected on, so their neighbours' counts and shares take in part of that weight.", "The d shell of Tb is wide enough to take in part of the neighbours' states, so its weight in the filled states can be too high.", "The remaining notes are on the crystal's structure and ground state.", "Tb is calculated as trivalent, with its 4f electrons held in the core, so their moment and levels are left out. Its PAW file is pslibrary's, regenerated with an added f projector that was set by agreement with VASP.", "The gap in r²SCAN is usually too narrow, but the 4f levels that are left out, above all Pr's and Tb's, can really lie inside a wide gap, and make the real one narrower still."], "values": {"filled_shells": {"Tb 5d": {"electrons_per_atom": 2.0, "centre_eV": null, "lower_mark_eV": null, "upper_mark_eV": -1.5}, "H 1s": {"electrons_per_atom": 1.1, "centre_eV": -3.03, "lower_mark_eV": -4.8, "upper_mark_eV": -1.3}, "S 3p": {"electrons_per_atom": 4.6, "centre_eV": -2.54, "lower_mark_eV": -4.4, "upper_mark_eV": -1.4}}, "shares_within_0.3_eV_of_the_valence_band_top_percent": {"S 3p": 48, "H 1s": 38, "Tb 5d": 12, "the rest": 1}, "shares_within_0.3_eV_of_the_conduction_band_bottom_percent": {"Tb 5d": 61, "H 1s": 11, "S 3p": 3, "the rest": 25}, "shares_of_the_highest_filled_state_percent": {"S 3p": 50, "H 1s": 42, "Tb 5d": 7, "the rest": 1}, "shares_of_the_lowest_empty_state_percent": {"Tb 5d": 63, "H 1s": 11, "the rest": 26}}, "structure": {"cell": {"a": 3.757, "c": 3.756}, "sites": [["Tb", "1a", 0, 0, 0], ["H", "1c", "1/3", "2/3", 0], ["S", "1f", "2/3", "1/3", 0.5]], "relaxed_in": "r²SCAN", "starting_structure": "a calculated one from the Open Quantum Materials Database"}, "ground_state": {"method": "r²SCAN", "program": "our DFT code", "energy_above_hull_meV_per_atom": 0, "magnetic_order_without_4f_moments": "none"}, "notes_on_the_results": {"notes": ["Part of Tb 5d lies far down, among the s bands, which pull its lower mark down to −9.2 eV, and can pull its centre too, which comes out at −3.07 eV, so neither is given as a value."]}, "run_times": {"this_property": ["Our DFT code, r²SCAN single point with density of states (3 atoms, 448 k-points, 4,335-point k-mesh for the density of states): 11 s on 4 vCPUs (Intel Xeon)."]}}